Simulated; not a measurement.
{"formula": "Sr2Pd3Ge4Si", "space_group": "P-4m2", "property": "optical response and colour of a metal", "method": {"name": "r²SCAN", "program": "dft", "known_error": "In our tests on 21 metals, its reflectance near 633 nm missed the measured one by 4 percentage points in the median, but by 19 to 28 in copper, TiN and AuAl₂, and in an earlier test by 38 in VN."}, "notes": ["The spectrum is that of independent particles, without local fields or spin–orbit coupling. The free electrons' damping isn't calculated, but taken as 0.1 eV. The transitions between bands are smeared by 0.1 eV, and their lifetimes, which would smooth peaks and dips, are left out.", "A reflectance is a flat surface's at normal incidence, and the colour is that of its mirror reflection in daylight. They and ε are means over polarisations. The film is free-standing and has that mean ε, and the sunlight is AM1.5G. The sphere is far smaller than the wavelength, and a value for a range is a mean over photon energy.", "The lowest plasmon is taken as the first energy at which ε₁ rises through zero with an ε₂ under 2, or under 5 if that zero is sharp. The strongest peak of energy loss can lie far higher. Over 8 eV ε₁ often grazes zero, so the plasmon can be many eV wide, and another zero could have counted. Its energy hasn't been tested against measurement."], "values": {"unscreened_plasma_energy_of_free_electrons_eV": 4.34, "least_unscreened_plasma_energy_over_polarisations_eV": 2.33, "polarisation_of_plasmon_and_onset": "across c", "lowest_plasmon_eV": 13.27, "interband_onset_eV": null, "reflectance_percent": {"450 nm": 44, "550 nm": 54, "633 nm": 59, "650 nm": 60}, "permittivity_at_633_nm": {"ε1": -6.6, "ε2": 13}, "interband_ε2": {"0.5 eV": 70, "0.75 eV": 56, "1 eV": 34, "1.25 eV": 27, "1.5 eV": 20, "2 eV": 13, "3 eV": 9.1, "5 eV": 7.3}, "plasmonic_quality_−ε1/ε2_at_633_nm": 0.5, "colour_CIELAB": {"L*": 78, "a*": 1, "b*": 10, "C*": 11}, "sunlight_absorbed_by_an_opaque_piece_percent": 38, "daylight_through_a_10_nm_film_percent": 36, "width_of_hyperbolic_range_eV": 0.0, "absorption_of_a_small_sphere_in_water_um2_per_um3": {"400 to 700 nm": 24, "700 to 1350 nm": 5.3}, "mean_interband_ε2_from_800_to_2500_nm": 40}, "structure": {"cell": {"a": 4.32, "c": 10.599}, "sites": [["Sr", "2g", 0, 0.5, 0.2526], ["Pd", "1a", 0, 0, 0], ["Pd", "2g", 0, 0.5, 0.6272], ["Ge", "1c", 0.5, 0.5, 0.5], ["Ge", "1d", 0, 0, 0.5], ["Ge", "2g", 0, 0.5, 0.8641], ["Si", "1b", 0.5, 0.5, 0]], "relaxed_in": "r²SCAN", "starting_structure": "a calculated one from the Alexandria database"}, "ground_state": {"method": "r²SCAN", "program": "dft", "energy_above_hull_meV_per_atom": 79, "magnetic_order": "none"}, "notes_on_the_results": {"notes": ["The free electrons' plasma energy is 4.34 eV (5.1 across c and 2.3 along c). The plasmon is given for light polarised across c, where the crystal conducts best. That polarisation's ε₁ first rises through zero at 3.24 eV, but with an ε₂ of 8.6 that is too damped to count as a plasmon. The lowest zero that is sharp, or has little loss, is the plasmon at 13.27 eV.", "For light polarised across c, the ε₂ of the transitions between bands is already over 1 at 0.3 eV, the lowest energy that is looked at, so no onset is given. A clear window, in which it stays under 1 just above the plasmon, is looked for only where the plasmon lies under 5 eV.", "At 633 nm, by axis, ε is −8.4 + 13i across c and −3.0 + 13i along c. Depending on the polarisation, it reflects 63% across c and 52% along c, a contrast of 11 points.", "The absorption of a small sphere of it in water has no strong, clear peak between 0.5 and 5 eV, but rises to 66 μm² per μm³ by 5 eV. The sphere's plasmon needs ε₁ near −3.5 and a small ε₂.", "From 3.83 eV to 4.71 eV, ε₁ is negative for one polarisation and positive for another, and that is the widest of several such stretches. But to count as hyperbolic it has to be larger in size than ε₂ in both, and no such range is 0.05 eV wide. Within that stretch it comes nearest at 4.04 eV, where ε is −0.76 + 7.8i across c and 1.0 + 8.0i along c."]}, "run_times": {"this_property": ["r²SCAN single point with independent-particle optics (10 atoms, 294 k-points, 147-point k-mesh for the optics, 152 bands, k·p interpolation between the k-points): 88 s on 4 vCPUs (AMD EPYC)."]}}